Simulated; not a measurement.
{"formula": "MnCr2SbO8", "space_group": "Cmmm", "property": "electric field gradients and quadrupole couplings", "method": {"name": "r²SCAN+U (U = 1.7 eV on Mn and 1 eV on Cr)", "program": "dft", "known_error": "In our tests on 74 crystals, none a known magnet or with a U, 83 quadrupole couplings lay typically 10% from the measured ones, but small ones can be far off, and in four salts with nearly degenerate d orbitals Fe's Mössbauer splittings were mostly 1.6 to 3 times too large."}, "notes": ["The gradients are for atoms at rest. Vzz is the tensor's principal value of largest size. A coupling is the size of eQVzz/h, for the isotope's tabulated quadrupole moment Q (Stone, IAEA, INDC(NDS)-0833, 2021). A site's number counts its element's sites in the structure's order.", "Spin–orbit coupling is left out, which can move the gradients at and beside Sb. In our tests it moved some heavy elements' by next to nothing, and Bi's in Bi₂Se₃ by over half.", "The gradients are those of the magnetic state, whose order, uneven filling of the orbitals or slight distortion can give a site a gradient or an asymmetry that the structure's symmetry forbids. Where it makes a site's atoms differ, the largest is given. An NQR line leaves out the hyperfine field of that order, which would split it.", "The remaining notes are on the crystal's structure and ground state.", "r²SCAN+U can choose the wrong magnetic order, or give one to a crystal that really has none."], "caution": "Some of these results are doubtful; see the notes after them.", "values": {"sites": {"Mn": {"Vzz_1e21_V_per_m2": -1.31, "asymmetry": 0.71, "isotope": "55Mn", "quadrupole_coupling_size_MHz": 10.4, "highest_NQR_line_MHz": 2.9}, "Cr": {"Vzz_1e21_V_per_m2": -3.69, "asymmetry": 0.73, "isotope": "53Cr", "quadrupole_coupling_size_MHz": 13.4, "highest_NQR_line_MHz": 7.26}, "Sb": {"Vzz_1e21_V_per_m2": 8.75, "asymmetry": 0.48, "Vzz_axis": "along b", "isotope": "121Sb", "quadrupole_coupling_size_MHz": 115, "highest_NQR_line_MHz": 33.1}, "O1": {"Vzz_1e21_V_per_m2": 5.36, "asymmetry": 0.41, "isotope": "17O", "quadrupole_coupling_size_MHz": 3.32, "highest_NQR_line_MHz": 0.965}, "O2": {"Vzz_1e21_V_per_m2": 7.69, "asymmetry": 0.99, "isotope": "17O", "quadrupole_coupling_size_MHz": 4.76, "highest_NQR_line_MHz": 1.26}, "O3": {"Vzz_1e21_V_per_m2": -10.8, "asymmetry": 0.22, "isotope": "17O", "quadrupole_coupling_size_MHz": 6.67, "highest_NQR_line_MHz": 1.98}}}, "structure": {"cell": {"a": 6.327, "b": 6.399, "c": 5.967}, "sites": [["Mn", "2a", 0, 0, 0], ["Cr", "4l", 0, 0.5, 0.2414], ["Sb", "2d", 0, 0, 0.5], ["O", "4g", 0.3016, 0, 0], ["O", "4h", 0.3088, 0, 0.5], ["O", "8n", 0, 0.1946, 0.2406]], "relaxed_in": "r²SCAN+U (U = 1.7 eV on Mn and 1 eV on Cr)", "starting_structure": "a calculated one from the Alexandria database"}, "ground_state": {"method": "r²SCAN+U", "program": "dft", "energy_above_hull_meV_per_atom": 19, "magnetic_order": "ferrimagnetic", "kind_of_order_is_decided_in_this_method": false}, "notes_on_the_results": {"notes": ["By Löwdin's projections, Sb's p orbital along the axis of Vzz holds 0.57 electrons, and the two across it 0.59 each on average. These counts move charge from anions to cations, so they compare only between sites with like neighbours, and to about 0.03 electron. In our tests an imbalance of under 0.2 electron followed the gradient poorly.", "At Mn, Cr, O1, O2 and O3, a coarser mesh of k-points may change the gradient by up to a quarter, or by 0.04 × 10²¹ V/m² where it is small.", "Where the asymmetry is near 1, Vzz's sign and axis say little.", "The remaining notes are on the crystal's structure and ground state.", "The magnetic order is undecided, since the lowest states are too close to rank with confidence.", "The electrons with a U may settle in several states, and this is the lowest that a search found in this cell.", "The ground state's Fermi level lies about 0.7 eV below a gap of about 0.4 eV, with 1 hole between them for every 12 atoms.", "The crystal comes out as a metal with its U, which suits insulators: a U favours moments, and an order of charges or orbitals that would open a gap can be missed."]}, "run_times": {"this_property": ["r²SCAN+U single point with electric field gradients, 2 runs (12 atoms, spin-polarised): 35 s (720 k-points) and 76 s (1,568 k-points) on 16 vCPUs (AMD EPYC).", "r²SCAN+U single point (12 atoms, 768 k-points, spin-polarised): 39 s on 16 vCPUs (AMD EPYC).", "Together these used 40 vCPU-minutes."]}}